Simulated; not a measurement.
{"formula": "TiFe", "space_group": "Pm-3m", "property": "relaxed structure and ground state", "method": {"name": "r²SCANh", "program": "dft", "in_general": "The crystal is relaxed with density functional theory in a plane-wave PAW code, using r²SCANh, a hybrid of r²SCAN with a tenth of exact exchange, with spin. DFT starts from a learned potential's guess (PET-MAD or PET-OMat) where that lies near the starting structure, and from the starting structure too where the guess goes far. A few collinear magnetic orders are tried wherever a moment survives, and the relaxation keeps the starting symmetry unless such an order lowers it. All this is at 0 K, for perfectly ordered crystals, without zero-point energy, spin–orbit coupling, a Hubbard U or long-range dispersion forces. Here r²SCAN relaxes each crystal first and searches its magnetic orders. r²SCANh then relaxes it again on a coarser k-mesh, and its energy is corrected to the usual mesh by the change that r²SCAN shows between the two. That leaves an error of about 2 meV per atom in an insulator, and up to 20 in a metal. Where both functionals give a crystal no moments and a gap of over 0.15 eV, and r²SCAN shows that the coarser mesh displaces its structure, that is corrected in the same way."}, "notes": ["r²SCANh began from r²SCAN's result, and ran on a coarser k-mesh. Its energy is corrected to the usual mesh by the change that r²SCAN shows between the two, which in a metal leaves it uncertain by 5 to 20 meV per atom."], "caution": "Some of these results are doubtful; see the notes after them.", "values": {"volume_Å3_per_atom": 14.17, "density_g_per_cm3": 6.08, "formation_energy_eV_per_atom": -0.142, "band_gap_eV": 0.0, "magnetic_order": "ferrimagnetic", "net_spin_moment_μB_per_formula_unit": 0.63, "largest_atomic_spin_moment_μB": 2.57}, "structure": {"cell": {"a": 3.048}, "sites": [["Ti", "1a", 0, 0, 0], ["Fe", "1b", 0.5, 0.5, 0.5]], "relaxed_in": "r²SCANh", "starting_structure": "a measured one from the Crystallography Open Database", "before_relaxation": {"space_group": "Pm-3m", "cell": {"a": 2.976}, "sites": [["Ti", "1a", 0, 0, 0], ["Fe", "1b", 0.5, 0.5, 0.5]]}}, "measured": ["Measured at an unlisted temperature: a = 2.976 Å (Ray et al., Metallurgical Transactions 3, 627, 1972; COD 1522778). The relaxed volume is 7.4% larger."], "notes_on_the_results": {"notes": ["Relaxed TiFe: space group Pm-3m, 2 atoms in the primitive cell, 14.17 Å³ per atom, 6.08 g/cm³", "Neighbours: Ti has 8 Fe at 2.64 Å and 6 Ti at 3.05 Å. Fe has 8 Ti at 2.64 Å and 6 Fe at 3.05 Å.", "Formation energy: −0.142 eV per atom, from ω-Ti (space group P6/mmm, ferrimagnetic in the lowest state that our search found in r²SCANh, unlike the real metal; r²SCANh puts this form 41 meV per atom lower than hcp Ti) and ferromagnetic bcc Fe (space group Im-3m).", "Magnetism: ferrimagnetic, with a net moment of 0.63 μB per formula unit (μ₀M = 0.258 T). Spins are opposed in all of the Fe–Ti pairs at 2.64 Å and in none of the Fe–Fe pairs at 3.05 Å. The moments within atomic spheres, whose radii are about 0.4 of each atom's shortest bond and so grow with it, are Ti −1.22, Fe 2.57 μB. r²SCAN gives smaller moments or none. These came from a start with parallel high spins in r²SCANh, which ended 18 meV per atom below its run from r²SCAN's state, before any atom moved. Opposed spins of that size weren't tried, so they may lie lower.", "The d or f electrons can settle in several states. Started with a U on them, they end 18 meV per atom lower than from the usual start, before r²SCANh moves any atom, and that state is given. The U itself isn't in the result. In a metal so small a difference may come from the coarse k-mesh, so the other state may be the lower. In a magnetic alloy or element, r²SCANh has several states of the d orbitals, and one of lower symmetry may lie below this one. In our tests in HSE06 one did in four of eight such metals, by 0.04 to 0.21 eV per atom.", "r²SCAN had relaxed the crystal to 12.68 Å³ per atom.", "Band gap (r²SCANh): none, so it is a metal."], "on_the_method": {"caveats": ["The U itself isn't in the result. In a metal so small a difference may come from the coarse k-mesh, so the other state may be the lower. In a magnetic alloy or element, r²SCANh has several states of the d orbitals, and one of lower symmetry may lie below this one. In our tests in HSE06 one did in four of eight such metals, by 0.04 to 0.21 eV per atom."]}}, "run_times": {"this_calculation": ["r²SCAN single point, 15 runs: from 3 s (2 atoms, 13×13×13 k-mesh, spin-polarised) to 38 s (4 atoms, 1,024 k-points, spin-polarised, light settings) on 4 vCPUs (Intel Xeon), summing to 4.0 min.", "r²SCAN relaxation, 5 runs (2 atoms): from 5 s (3,456 k-points, 3 steps) to 91 s (3,456 k-points, spin-polarised, 7 steps) on 4 vCPUs (Intel Xeon), summing to 4.1 min.", "r²SCANh single point, 3 runs (2 atoms, 13×13×13 k-mesh): from 36 s to 11 min (spin-polarised) on 16 vCPUs (Intel Xeon), summing to 13 min.", "r²SCANh relaxation (2 atoms, 13×13×13 k-mesh, spin-polarised, 5 steps): 19 min on 16 vCPUs (Intel Xeon).", "Together these used 9.0 vCPU-hours."]}}